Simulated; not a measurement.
{"formula": "LiAgS", "space_group": "Fddd", "property": "electric field gradients and quadrupole couplings", "method": {"name": "r²SCAN", "program": "dft", "known_error": "In our tests on 74 crystals, 83 quadrupole couplings of various elements lay typically 10% from the measured ones, and within 25% four times in five, though small ones can be far off."}, "notes": ["The gradients are for atoms at rest. Vzz is the tensor's principal value of largest size. A coupling is the size of eQVzz/h, for the isotope's tabulated quadrupole moment Q (Stone, IAEA, INDC(NDS)-0833, 2021).", "The remaining notes are on the crystal's structure and ground state.", "r²SCAN puts Cu's and Ag's filled d levels too high, so such a compound's gap is typically 0.6 to 1.1 eV too narrow, and can close."], "caution": "Some of these results are doubtful; see the notes after them.", "values": {"sites": {"Li": {"Vzz_1e21_V_per_m2": 0.073, "asymmetry": 0.81, "Vzz_axis": "at 49° to its shortest bond (to S)", "isotope": "7Li", "quadrupole_coupling_size_MHz": 0.071, "highest_NQR_line_MHz": 0.039}, "Ag": {"Vzz_1e21_V_per_m2": -20.7, "asymmetry": 0.25}, "S": {"Vzz_1e21_V_per_m2": -6.34, "asymmetry": 0.36, "isotope": "33S", "quadrupole_coupling_size_MHz": 10.6, "highest_NQR_line_MHz": 5.43}}}, "structure": {"origin_choice": 2, "cell": {"a": 8.347, "b": 9.308, "c": 11.625}, "sites": [["Li", "16g", 0.125, 0.125, 0.4881], ["Ag", "16c", 0, 0, 0], ["S", "16f", 0.125, 0.4192, 0.125]], "relaxed_in": "r²SCAN", "starting_structure": "a calculated one, made by putting other elements into a structure from the Materials Project or the Crystallography Open Database and relaxing it with the learned potential PET-OMat"}, "ground_state": {"method": "r²SCAN", "program": "dft", "energy_above_hull_meV_per_atom": 0, "magnetic_order": "none"}, "notes_on_the_results": {"notes": ["Where the asymmetry is near 1, Vzz's sign and axis say little."]}, "run_times": {"this_property": ["r²SCAN single point with electric field gradients (12 atoms, 192 k-points): 13 s on 4 vCPUs (Intel Xeon)."]}}